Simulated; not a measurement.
{"material": "amorphous Si₂₀Ge₁₉As₁₅Te₄₆", "family": "selector and phase-change alloys", "design": {"base": "Te", "second": "Si", "second_percent": 20, "third": "Ge", "third_percent": 19, "fourth": "As", "fourth_percent": 15}, "nominal_atomic_percent": {"As": 15.0, "Ge": 19.0, "Si": 20.0, "Te": 46.0}, "method": "One cell of this glass, which learned potentials quenched from the melt and DFT then relaxed. One cell's values scatter about the glass's. The melts were cooled under a load, which was chosen to bring six trial glasses near their measured densities. So fast a quench leaves more disorder than a real glass has, and the composition may really crystallise or unmix. The cells were relaxed in r²SCAN+rVV10 at one k-point, without spin, first by VASP and then more tightly by our DFT code, which moved this cell's atoms by up to 0.23 Å. The density, the neighbours, the spectrum and HSE06's levels are our DFT code's, of the cells as it left them. The moduli, the formation energy and any dielectric constant are VASP's, of the cells as VASP had left them. A cell counts as relaxed if no force is over 0.15 eV/Å. A learned potential proposes how the ions follow a strain or a field, and directions in which it slides are pinned. That can leave one cell's modulus a fifth too high. The moduli are Voigt's averages, an upper bound. Neighbours are counted within 0.4 Å of the sum of their covalent radii but not across four-membered rings, and their means are over the atoms. The mean bond length averages each kind of bond's median. The formation energy is from the elements' crystals and molecules, whose runs had their own cutoff and k-meshes, with no correction. The electrons' responses are plain r²SCAN's. The spectrum is our DFT code's, of independent electrons on a 2×2×2 mesh, with the empty bands raised by HSE06's shift. Tauc's line is fitted where α is 100,000 to 400,000 per cm. The index is at 1550 nm, from that spectrum alone. The index leaves out the defects' absorption, below the Tauc gap or under 0.25 eV in r²SCAN. From that cut up to the foot of the range of Tauc's fit, or to 0.2 eV above the cut if that is higher, ε₂ is capped by a curve of Tauc's form, (1 − cut/E)², which is scaled to meet the spectrum there, so that ε₂ falls to zero with no step. That shape is a choice. The cut, and the share of ε₂ that the cap keeps, are the whole glass's. A nearly gapless cell's index can be a fifth from the others'. In plain r²SCAN this cell's gap is 0.43 eV at Γ, but 0.29 eV on the spectrum's mesh, so a gap at Γ overstates its band gap.", "check_against_measurements": {"summary": "Against measurements on chalcogenide films and glasses, this method's mean error, and its root-mean-square error in a change, were: density 3% low and 4% (32 cases, and 1 with no value); Young's modulus 14% low and 20% (32 cases); index 7% high and 11% (18 cases); dielectric constant κ 4% high and 24% (8 cases, and 2 with no value); Tauc gap 22% low and 29% (27 cases). Over amorphous materials of all sorts, they were 1% high and 2% for 50 bond lengths, and 1% high and 13% for 53 coordination numbers. Between like materials the Tauc gap did no better than predicting no change. There were too few cases to judge dielectric constant κ. No formation energy or thermal conductivity was compared. The check didn't have the cap on the spectrum, or our DFT code's relaxation, spectra and levels, so the errors with those are untested.", "properties": {"density": {"bar": "met", "least_change_taken_as_resolved": "10%"}, "Young's modulus": {"bar": "missed, with an error in a change of 20%, against a bar of 13% and 44% for predicting no change", "least_change_taken_as_resolved": "22%"}, "refractive index": {"bar": "missed, with an error in a change of 11%, against a bar of 3.5% and 22% for predicting no change", "least_change_taken_as_resolved": "13%"}, "mean bond length": {"bar": "missed, with an error in a change of 2.7% among films, against a bar of 2% and 22% for predicting no change", "least_change_taken_as_resolved": "4%"}, "mean coordination number": {"bar": "missed, with an error in a change of 13% (15% among films), against a bar of 10% and 69% for predicting no change", "least_change_taken_as_resolved": "17%"}}, "failed": {"Tauc gap, between like materials": "an error in a change of 29%, against a bar of 9% and 24% for predicting no change"}}, "atoms_in_the_cell": {"As": 16, "Ge": 19, "Si": 20, "Te": 46}, "density_g_per_cm3": 4.904, "youngs_modulus_gpa": null, "mean_coordination": 2.931, "mean_bond_length_angstrom": 2.569, "formation_energy_ev_per_atom": 0.052, "refractive_index": 4.037, "tauc_gap_ev": 0.538, "bulk_modulus_gpa": null, "shear_modulus_gpa": null, "electronic_dielectric_constant": null, "hse06_gap_between_levels_at_gamma_ev": 0.667, "failures": [], "structure_from_the_learned_potential": {"cubic_cell_side_angstrom": 14.484, "positions_angstrom": {"As": [[13.624, 3.077, 4.667], [6.621, 8.883, 5.749], [2.238, 13.13, 9.822], [12.959, 9.504, 8.706], [5.324, 13.39, 10.379], [0.728, 7.084, 10.351], [4.327, 2.115, 8.414], [13.188, 11.463, 13.141], [7.138, 12.006, 11.26], [8.713, 8.748, 9.396], [11.273, 6.502, 10.787], [0.786, 9.279, 1.055], [5.105, 7.203, 1.006], [14.023, 7.629, 14.177], [11.915, 10.598, 2.659], [10.016, 6.769, 8.674]], "Ge": [[7.282, 13.377, 13.464], [0.569, 8.374, 7.086], [6.095, 1.867, 2.967], [3.186, 1.607, 0.504], [10.007, 1.111, 2.237], [13.719, 0.171, 7.477], [6.665, 5.699, 2.2], [3.132, 0.064, 7.991], [6.356, 1.14, 9.787], [5.966, 5.782, 8.4], [5.085, 14.448, 12.57], [6.737, 6.583, 4.616], [5.928, 12.1, 2.902], [5.092, 6.485, 12.972], [11.225, 5.283, 13.849], [0.12, 1.526, 12.755], [13.434, 2.631, 7.107], [6.637, 8.239, 8.136], [3.736, 7.247, 3.347]], "Si": [[1.439, 3.382, 11.643], [12.873, 9.155, 12.747], [3.959, 10.943, 7.363], [3.521, 3.121, 10.448], [11.678, 7.95, 7.43], [4.256, 9.322, 5.716], [9.533, 10.312, 7.791], [8.388, 4.299, 1.015], [14.447, 8.28, 3.055], [0.22, 4.742, 10.142], [1.361, 7.174, 12.679], [13.065, 8.115, 10.65], [11.439, 11.371, 8.606], [9.724, 10.988, 1.727], [7.56, 3.776, 6.307], [13.642, 11.009, 0.976], [12.386, 4.427, 10.341], [8.829, 13.468, 10.491], [6.467, 9.083, 0.447], [13.55, 0.363, 1.719]], "Te": [[6.948, 8.558, 12.559], [10.43, 9.257, 5.699], [14.417, 14.415, 9.978], [7.702, 3.822, 8.878], [2.606, 14.09, 13.321], [9.081, 5.529, 5.379], [8.77, 12.977, 2.936], [3.915, 5.621, 9.964], [3.395, 8.611, 12.847], [2.251, 4.914, 13.507], [4.289, 14.482, 2.696], [10.348, 8.702, 13.124], [12.086, 3.011, 12.417], [1.131, 3.8, 7.96], [7.74, 11.832, 6.969], [3.655, 9.996, 3.386], [0.472, 2.362, 0.958], [7.565, 1.851, 0.787], [12.506, 0.783, 4.026], [11.269, 3.227, 8.384], [1.271, 6.148, 2.94], [4.672, 4.018, 2.651], [0.949, 10.786, 12.046], [1.349, 14.223, 5.949], [2.994, 7.276, 6.41], [1.636, 2.298, 4.699], [4.838, 9.7, 9.389], [11.943, 7.959, 2.649], [12.101, 12.781, 6.596], [11.559, 0.068, 0.241], [13.327, 6.351, 6.521], [8.751, 1.048, 11.834], [8.606, 5.01, 13.136], [8.449, 14.324, 8.135], [5.216, 4.805, 6.047], [0.152, 9.937, 4.949], [11.206, 12.699, 10.698], [5.431, 11.412, 0.349], [7.546, 1.513, 5.161], [5.342, 2.627, 12.149], [1.528, 11.397, 7.924], [10.736, 4.163, 1.893], [0.585, 12.852, 1.975], [4.813, 13.18, 6.54], [8.258, 8.962, 2.258], [9.74, 11.326, 13.734]]}}, "structure_relaxed_by_dft": {"cubic_cell_side_angstrom": 14.504, "positions_angstrom": {"As": [[13.825, 3.138, 4.699], [6.535, 8.919, 5.793], [1.978, 13.003, 10.128], [12.949, 9.595, 8.852], [5.19, 13.147, 10.601], [0.649, 7.09, 10.38], [4.486, 2.071, 8.596], [13.148, 11.387, 13.125], [7.149, 11.837, 11.309], [8.696, 8.651, 9.389], [11.226, 6.423, 10.678], [0.862, 9.391, 1.04], [5.029, 7.275, 0.95], [14.131, 7.654, 14.273], [11.964, 10.703, 2.678], [10.065, 6.764, 8.532]], "Ge": [[7.314, 13.02, 13.611], [0.597, 8.525, 7.081], [6.23, 1.855, 2.96], [3.271, 1.629, 0.503], [10.132, 1.4, 2.175], [13.759, 0.12, 7.474], [6.672, 5.748, 2.056], [3.047, 0.031, 8.291], [6.258, 0.58, 9.591], [5.907, 5.786, 8.361], [5.133, 14.394, 12.748], [6.465, 6.697, 4.496], [6.147, 12.082, 3.037], [5.055, 6.465, 12.928], [11.2, 5.334, 13.607], [0.172, 1.561, 12.749], [13.61, 2.584, 7.103], [6.592, 8.206, 8.139], [3.866, 7.291, 3.274]], "Si": [[1.492, 3.396, 11.666], [12.809, 9.058, 12.862], [3.929, 11.012, 7.464], [3.658, 3.082, 10.649], [11.757, 8.048, 7.456], [4.195, 9.391, 5.796], [9.456, 10.305, 7.831], [8.39, 4.338, 0.835], [0.08, 8.436, 3.08], [0.256, 4.733, 10.149], [1.334, 7.202, 12.674], [12.98, 8.082, 10.707], [11.33, 11.389, 8.702], [9.738, 11.01, 1.77], [7.539, 3.917, 6.188], [13.654, 11.044, 0.944], [12.434, 4.408, 10.215], [8.729, 13.385, 10.519], [6.519, 9.067, 0.467], [13.589, 0.451, 1.642]], "Te": [[7.037, 8.438, 12.642], [10.516, 9.422, 5.731], [14.322, 14.488, 10.017], [7.705, 3.908, 8.739], [2.589, 14.107, 13.408], [8.94, 5.682, 5.162], [8.796, 13.074, 2.876], [3.95, 5.576, 10.058], [3.428, 8.596, 12.715], [2.254, 4.976, 13.527], [4.494, 14.447, 2.797], [10.428, 8.516, 13.442], [12.128, 2.98, 12.314], [1.253, 3.824, 7.975], [7.634, 11.691, 6.797], [3.657, 9.962, 3.4], [0.443, 2.481, 0.872], [7.673, 1.854, 0.743], [12.558, 0.954, 3.959], [11.382, 3.243, 8.224], [1.356, 6.257, 3.042], [4.771, 3.976, 2.516], [0.968, 10.938, 12.036], [1.458, 14.19, 6.067], [2.994, 7.328, 6.536], [1.746, 2.2, 4.626], [4.838, 9.682, 9.435], [12.077, 8.065, 2.729], [12.077, 12.753, 6.666], [11.537, 0.029, 0.278], [13.402, 6.464, 6.513], [8.318, 1.288, 11.211], [8.624, 4.918, 12.937], [8.359, 14.115, 8.114], [5.116, 4.827, 6.003], [0.209, 10.124, 4.953], [11.127, 12.754, 10.794], [5.483, 11.426, 0.432], [7.72, 1.599, 5.141], [5.17, 2.602, 12.653], [1.478, 11.422, 8.021], [10.778, 4.252, 1.699], [0.565, 12.938, 1.894], [4.788, 13.262, 6.714], [8.257, 8.987, 2.354], [9.668, 11.23, 13.776]]}}, "structure_as_vasp_had_left_it": {"cubic_cell_side_angstrom": 14.503, "positions_angstrom": {"As": [[13.766, 3.129, 4.683], [6.567, 8.926, 5.81], [2.006, 13.04, 10.094], [12.946, 9.588, 8.872], [5.199, 13.16, 10.596], [0.629, 7.089, 10.383], [4.497, 2.088, 8.59], [13.127, 11.347, 13.122], [7.161, 11.849, 11.301], [8.717, 8.641, 9.385], [11.188, 6.41, 10.658], [0.889, 9.395, 1.041], [5.039, 7.283, 0.928], [14.165, 7.634, 14.293], [11.987, 10.717, 2.68], [10.07, 6.754, 8.491]], "Ge": [[7.33, 13.02, 13.61], [0.604, 8.534, 7.107], [6.165, 1.831, 2.954], [3.261, 1.627, 0.518], [10.056, 1.183, 2.204], [13.758, 0.129, 7.466], [6.669, 5.724, 2.03], [3.054, 0.06, 8.273], [6.278, 0.59, 9.581], [5.903, 5.791, 8.351], [5.133, 14.416, 12.743], [6.486, 6.699, 4.473], [6.089, 12.025, 2.994], [5.058, 6.478, 12.888], [11.122, 5.419, 13.654], [0.186, 1.566, 12.746], [13.592, 2.59, 7.099], [6.594, 8.212, 8.157], [3.908, 7.327, 3.256]], "Si": [[1.501, 3.4, 11.66], [12.804, 9.011, 12.894], [3.943, 11.027, 7.471], [3.666, 3.091, 10.646], [11.769, 8.049, 7.449], [4.227, 9.41, 5.808], [9.462, 10.297, 7.826], [8.385, 4.302, 0.833], [0.108, 8.451, 3.089], [0.253, 4.729, 10.146], [1.345, 7.202, 12.67], [12.949, 8.061, 10.722], [11.329, 11.385, 8.706], [9.77, 11.049, 1.757], [7.518, 3.9, 6.17], [13.667, 11.035, 0.935], [12.434, 4.412, 10.233], [8.747, 13.4, 10.512], [6.527, 9.078, 0.446], [13.583, 0.434, 1.643]], "Te": [[7.075, 8.43, 12.632], [10.533, 9.427, 5.722], [14.331, 0.001, 10.014], [7.701, 3.908, 8.725], [2.576, 14.127, 13.377], [8.952, 5.613, 5.107], [8.836, 13.09, 2.945], [3.939, 5.588, 10.044], [3.425, 8.618, 12.7], [2.272, 4.975, 13.523], [4.408, 14.429, 2.79], [10.471, 8.435, 13.609], [12.18, 3.078, 12.393], [1.246, 3.831, 7.963], [7.623, 11.664, 6.796], [3.679, 10.026, 3.417], [0.444, 2.47, 0.886], [7.645, 1.812, 0.752], [12.568, 0.887, 3.978], [11.373, 3.194, 8.276], [1.392, 6.276, 3.054], [4.736, 3.982, 2.501], [0.954, 10.944, 12.022], [1.463, 14.209, 6.056], [3.015, 7.353, 6.54], [1.711, 2.242, 4.616], [4.836, 9.698, 9.453], [12.109, 8.071, 2.751], [12.09, 12.737, 6.666], [11.546, 14.465, 0.267], [13.415, 6.461, 6.511], [8.331, 1.292, 11.227], [8.584, 4.89, 12.933], [8.379, 14.116, 8.103], [5.107, 4.843, 5.987], [0.237, 10.141, 4.965], [11.139, 12.75, 10.801], [5.451, 11.42, 0.378], [7.629, 1.561, 5.156], [5.183, 2.626, 12.645], [1.483, 11.443, 7.998], [10.75, 4.317, 1.691], [0.586, 12.933, 1.86], [4.803, 13.274, 6.712], [8.207, 9.091, 2.396], [9.641, 11.217, 13.768]]}}, "notes_on_the_results": {"why_null": "Values of youngs_modulus_gpa, bulk_modulus_gpa, shear_modulus_gpa and electronic_dielectric_constant that aren't known to be sound are left out."}, "run_times": ["melt and quench on a learned NEP in LAMMPS, and an anneal on PET-MAD-S 1.6, 6 runs (95 to 101 atoms): 695 to 1,445 s each on 4 vCPUs (AMD EPYC, Intel Xeon).", "r²SCAN+rVV10 relaxation in our DFT code, 6 runs (95 to 101 atoms): 60 to 158 s each on 8 vCPUs (AMD EPYC).", "r²SCAN optical spectrum and HSE06 levels in our DFT code, 6 runs (95 to 101 atoms): 120 to 347 s each on 16 vCPUs (AMD EPYC, Intel Xeon)."]}